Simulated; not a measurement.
{"formula": "Ag3AuSe2", "space_group": "I4_132", "property": "point defect", "of": {"defect": "Mn on Ag's site"}, "method": {"name": "r²SCAN supercell at one k-point, searched from several starting structures in PBEsol, corrected for its size, and set against HSE06's band edges", "program": "VASP 6.6.1, with our DFT code for the band edges and the permittivity, and pydefect 0.10.1 for the correction", "known_error": "Twenty-nine levels of Ti to Cu, nearly all in tetrahedral semiconductors, were 0.2 eV from measured ones on average, but both in gaps of over 3.5 eV were 0.8 too high; formation energies were 0.5 eV off for Schottky and Frenkel pairs, nearly all in halides, and a like calculation of neutral oxygen vacancies was 0.8 eV off."}, "notes": ["Charges from +4 to 0 were calculated, in a supercell of 48 atoms whose images lie 10.0 Å apart. There, at one mean-value k-point, away from Γ, VASP relaxed 30 defect structures with PBEsol, and then, with r²SCAN, the best at each charge that the defect held. A relaxation stops, often at its first step in the second functional, once it is predicted to gain under 4 meV more in the first or 8 meV in the second, and that gain is counted. One that runs out of steps may have up to 50 meV left. The size correction (after Kumagai and Oba) uses a static permittivity of 21, from our DFT code's perturbation theory with r²SCAN. That functional gives this crystal a direct gap of only 0.43 eV, so the permittivity is a rough one, from a coarse k-mesh that avoids the points of high symmetry.", "Where Mn has a partly filled d or f shell, its levels are less sure, since r²SCAN misplaces such a shell.", "Only the nearest neighbours are listed, so longer bonds may be left out.", "The remaining notes are on the crystal's structure and ground state.", "r²SCAN puts Cu's and Ag's filled d levels too high, so such a compound's gap is typically 0.6 to 1.1 eV too narrow, and can close."], "caution": "Some of these results are doubtful; see the notes after them.", "structure": {"cell": {"a": 10.036}, "sites": [["Ag", "24f", 0.3708, 0, 0.25], ["Au", "8a", 0.125, 0.125, 0.125], ["Se", "16e", 0.2675, 0.2675, 0.2675]], "relaxed_in": "r²SCAN", "starting_structure": "a measured one from the Crystallography Open Database"}, "values": {"host_band_gap_eV": 0.89, "stable_charges": [1, 0], "further_charges_may_be_stable": true, "transition_levels": [{"charges": "+1/0", "above_valence_band_eV": null, "below_conduction_band_eV": null}], "formation_energy_with_fermi_level_at_valence_band_top_eV": {"+1": -0.05, "0": null}, "formation_energy_with_fermi_level_in_mid_gap_eV": 0.4, "growth_for_these_energies": {"favours_the_defect": "most", "chemical_potentials_from_elements_at_0_K_eV": {"Mn": -1.56, "Ag": -0.04}, "in_equilibrium_with": ["solid AgAu (structure by analogy)", "solid MnSe from the Materials Project"]}, "unpaired_electrons": {"+1": 5}}, "ground_state": {"method": "r²SCAN", "program": "our DFT code", "energy_above_hull_meV_per_atom": 0, "magnetic_order": "none"}, "notes_on_the_results": {"notes": ["Aligned by the mean electrostatic potential, HSE06's valence-band top lies 0.37 eV below r²SCAN's, and its conduction-band bottom 0.12 eV above r²SCAN's, whose gap is 0.40 eV with the supercell's settings. These values leave out spin–orbit coupling, which widens the ground state's gap by 0.02 eV. Unless it is said below, a deep level stays put while those edges move, so its depth changes by that edge's shift.", "The level (+1/0) isn't given: a further electron may well be held like the one before it, but this method can't show how deeply. It isn't known whether the defect can turn negative.", "At a charge of +1, with five unpaired electrons and 94% of the atoms' spin on one Mn, it has 4 Se at 2.64 to 2.68 Å, 2 Au at 2.97 Å and 4 Ag at 3.12 to 3.26 Å, where Ag had 4 Se at 2.76 to 2.88 Å, 4 Ag at 3.04 to 3.11 Å and 2 Au at 3.04 Å.", "These further numbers aren't settled. By r²SCAN's own states, at +4, +2, +1 and 0, (+1/0) lies 3.62 eV inside the conduction band. A level so far inside a band says little of the defect, since one of its two states is then far from the lowest at its charge.", "These numbers aren't settled, and are only for information. With the Fermi level at the valence-band top, the formation energy came out at 0.83 eV or less at a charge of 0. A bound isn't a run's energy, but that of the next charge with a weakly bound carrier added.", "With the Fermi level at the valence-band top, the formation energy is 3.30 eV at a charge of +4. By these runs that charge is never stable, and in a larger cell the defect may not keep it.", "Elemental Mn is taken as antiferromagnetic, body-centred cubic δ-Mn. That came out below α-Mn, the real form at room temperature, in the collinear magnetic orders that we calculated. With the Fermi level less than 0.05 eV above the valence-band top its energy is below zero, so it would form until it had pushed the Fermi level back.", "The remaining notes are on the crystal's structure and ground state.", "The ground state's band edges weren't searched for again with spin–orbit coupling, so its gap with that may be too wide."]}, "run_times": {"this_property": ["Our DFT code, HSE06 single point, 2 runs (24 atoms, 3×3×3 k-mesh): 1.7 min each on 16 vCPUs (AMD EPYC).", "Our DFT code, r²SCAN single point with band energies (24 atoms, 32 k-points, bands at 4 k-points): 22 s on 4 vCPUs (AMD EPYC).", "Our DFT code, r²SCAN DFPT permittivity and Born charges with their ground state (24 atoms, 3×3×3 k-mesh): 12 min on 16 vCPUs (AMD EPYC).", "Our DFT code, r²SCAN DFPT Γ-point phonons with their ground state (24 atoms, 3×3×3 k-mesh): 35 min on 16 vCPUs (AMD EPYC).", "pydefect, finite-size charge corrections, 27 runs: 2 to 4 s each on 4 vCPUs, summing to 63 s.", "Its runs, timed or not, include those on the perfect crystal, and any on an element, but not those behind its hull of competing phases."]}}